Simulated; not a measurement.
{"formula": "Mn4N", "space_group": "Pm-3m", "property": "Raman spectrum", "method": {"name": "harmonic modes at Γ, from force constants by displacements in r²SCAN", "program": "The DFT code, with our own scripts for the modes and their symmetries", "known_error": "In our tests on 8 metals, half of 23 measured Raman lines were met within 2.1%, but three were 13 to 15% off."}, "notes": ["Scattering by magnons is left out.", "The k-points can move a metal's low modes far: in our tests a denser mesh raised one by half in one metal, and made a large imaginary one real in another.", "The remaining notes are on the crystal's structure and ground state.", "r²SCAN can give a metal moments that are too large, or that the real one lacks, and can choose the wrong order.", "r²SCAN's large moments on Mn made several metals' volumes over 5% too large in our tests."], "caution": "The crystal's structure or ground state is in some doubt; see the notes after the results.", "values": {"lines_allowed_by_symmetry": 0, "strongest_line_cm-1": null, "strongest_line_percent_of_area": null, "strongest_line_efficiency_1e-9_per_cm_per_sr": 0, "total_efficiency_1e-9_per_cm_per_sr": 0, "lines": [], "optical_modes_by_where_symmetry_allows_them": {"infrared": "3T1u", "neither Raman nor infrared": "T2u"}}, "structure": {"cell": {"a": 3.973}, "sites": [["Mn", "1a", 0, 0, 0], ["Mn", "3c", 0, 0.5, 0.5], ["N", "1b", 0.5, 0.5, 0.5]], "relaxed_in": "r²SCAN", "starting_structure": "a calculated one from the Materials Project"}, "ground_state": {"method": "r²SCAN", "program": "dft", "energy_above_hull_meV_per_atom": 0, "magnetic_order": "ferrimagnetic"}, "notes_on_the_results": {"notes": ["There is no first-order Raman line. Weaker scattering by pairs of phonons isn't calculated.", "A separate calculation of its harmonic spectrum, by frozen waves, found no imaginary mode at its own wavevectors.", "The remaining notes are on the crystal's structure and ground state.", "Learned potentials relaxed some other structures of this formula and put them higher, and DFT didn't calculate them, so one may still be lower."]}, "run_times": {"this_property": ["r²SCAN finite-difference Γ-point phonons with their ground state (5 atoms, 1,372 k-points, spin-polarised): 31 s on 16 vCPUs (AMD EPYC)."]}}